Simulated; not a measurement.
{"formula": "Tl2CaPaTe4", "space_group": "P2/m", "property": "magnetic ordering temperature, exchange couplings and magnons", "method": {"name": "r²SCAN+rVV10 fit to collinear orders' energies, with a classical Monte Carlo", "program": "The DFT code and UppASD 6.0.2", "known_error": "Our tests had too few crystals with such spins to give its error."}, "notes": ["These values belong to the calculated collinear order, which may well not be the real one, and another order would have others.", "The couplings are from the energies of collinear orders, with the relaxed crystal held. 16 runs were made, in cells of up to 32 atoms. The k-meshes have 18 to 48 points.", "The Curie–Weiss temperature is much rougher than an ordering temperature, and can have the wrong sign where couplings compete.", "With the same couplings, quantum spins S would have mean-field and Curie–Weiss temperatures (S + 1)/S times as large as these classical ones.", "The remaining notes are on the crystal's structure and ground state.", "Few compounds of Pa have been made, so a missing competing phase is likelier than usual.", "A partly filled 5f shell has several states in r²SCAN, and a calculation can end in one that is up to 0.1 eV per atom above the lowest, with another gap and another ranking of the magnetic orders.", "With spin–orbit coupling a gap in r²SCAN+rVV10 is usually too narrow, so it needn't be nearer the real one than the gap without.", "r²SCAN+rVV10 can choose the wrong magnetic order, or give one to a crystal that really has none."], "caution": "Some of these results are doubtful; see the notes after them.", "structure": {"cell": {"a": 7.757, "b": 4.463, "c": 8.484, "beta": 107.36}, "sites": [["Tl", "1a", 0, 0, 0], ["Tl", "1e", 0.5, 0.5, 0], ["Ca", "1f", 0, 0.5, 0.5], ["Pa", "1g", 0.5, 0, 0.5], ["Te", "2m", 0.25, 0, 0.7176], ["Te", "2n", 0.2665, 0.5, 0.2803]], "relaxed_in": "r²SCAN+rVV10", "starting_structure": "a calculated one from the Alexandria database"}, "values": {"neel_temperature_K": null}, "ground_state": {"method": "r²SCAN+rVV10", "program": "dft", "energy_above_hull_meV_per_atom": 22, "magnetic_order": "antiferromagnetic", "kind_of_order_is_decided_in_this_method": false}, "notes_on_the_results": {"notes": ["The fit is too poor for any of the figures below to be given as a value. Such a misfit comes from couplings of more than two spins, from orbitals that are filled differently in different orders, or from longer couplings than could be fitted.", "They are fitted to E = −Σ J e·e over pairs of unit vectors, so a positive J favours parallel spins. There are 5 couplings, out to 8.9 Å, which take in those of longer bonds. Of the couplings, 4 are too small to tell from none, and taken as none. The fit misses the energies by 1.5 meV per spin, where those energies span 14 meV per spin. The spins are Pa 1.0 μB, by the orders' net moments. Spin–orbit coupling is left out, and the functional describes the f moments of Pa badly, so what follows may be far from the truth.", "The chief couplings in meV, each with the first atom's number of such neighbours: Pa–Pa +5.65 (2 at 4.46 Å).", "All of one atom's couplings add up to: Pa +11.3 meV.", "In the model this order is stable against every small turn, so no spiral, canting or other order lies lower.", "In a classical Monte Carlo (UppASD) it orders at 0.87 K, against 44 K in mean field. Its couplings of over a twentieth of the strongest join the spins only into chains. The Monte Carlo's figure then rests on what little holds the order together, and on the shape of the sample that was simulated, so it isn't given as a value. Whether and where the real crystal orders would also depend on quantum fluctuations and on the anisotropy, which is left out. The Curie–Weiss temperature is +44 K for these classical spins.", "Magnons, by UppASD's linear spin-wave theory without anisotropy: their band is 45 meV wide, and a softer mode lies below the long waves, so no speed is given for them.", "The remaining notes are on the crystal's structure and ground state.", "The ground state's moments on protactinium are the spins alone, without the orbital moments that spin–orbit coupling brings. The real moments on protactinium, and their order, may be quite different, or they may vanish.", "The magnetic order is undecided, since the lowest states are too close to rank with confidence.", "In r²SCAN+rVV10, a gap as narrow as this crystal's is often half the real one, or less."]}, "run_times": {"this_property": ["r²SCAN+rVV10 single point, 16 runs (spin-polarised): from 9 s (16 atoms, 48 k-points) to 56 s (32 atoms, 24 k-points) on 16 vCPUs, summing to 8.2 min.", "UppASD, classical Heisenberg Monte Carlo temperature scan with the model's ground state and spin waves (2 spins and 2 couplings per cell, supercells of some thousands of spins): 28 s on 16 vCPUs (AMD EPYC).", "Together these used 2.3 vCPU-hours."]}}